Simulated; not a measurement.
{"conductor": "Rh (fcc)", "space_group": "Fm-3m (225)", "shape": "a free-standing (110) film", "atoms_in_the_bare_cut's_repeat": "Rh17", "nominal_thickness_nm_at_r²SCAN's_lattice": 2.29, "series": ["The (110) films of Rh (fcc)"], "about": "The ballistic conductance counts the channels that are open along the current, with the atoms at rest. It's the most that this perfect periodic structure could pass, with ideal contacts, and isn't a resistivity: a real line conducts far less once it's longer than a mean free path, and roughness can scatter its surface's states most.", "method": "Plane-wave PAW DFT in VASP, in r²SCAN, PBEsol, RPBE and PBEsol+SOC, at 450 eV, with the datasets Rh_pv, about 15 Å of vacuum and no dipole correction. The structure is r²SCAN's, and in PBEsol and RPBE it's scaled evenly to that method's own bulk volume, without being relaxed again. PBEsol+SOC adds spin–orbit coupling to PBEsol's converged potential, without further self-consistency. The self-consistent run, which gives the work function, has a Gaussian smearing of 0.06 eV, and k-points that span 60 Å or more. In its fixed potential we took the bands and their slopes at 204 k-points in r²SCAN. Our own script then continued each level linearly across its cell of that mesh, found the chemical potential at 300 K, and averaged the number of open channels over the electrons' energies. The bulk's values are calculated likewise, along the same direction. The nominal thickness is that of a layer that holds the conductor's atoms at the bulk's mean volume for an atom. The excess energy is at 0 K, over as much of the bulk crystal as its atoms make. 1 fΩ m² is 10⁻¹⁵ Ω m², and one quantum is 77.5 µS.", "structure_found_by": "It's a flat cut through the crystal. It keeps r²SCAN's bulk lattice along its plane, in the shortest repeat. PBEsol relaxed all its atoms, both as cut and from a shaken start with no symmetry. The shaken one ended no lower, to within 6 meV, so r²SCAN then relaxed the other. Longer repeats and other packings weren't searched, so it needn't be the lowest form, and a real film might reconstruct or break up. r²SCAN's relaxation has 0.1 eV of smearing, and k-points that span 40 Å or more. With those it also tried a start with parallel moments and one with mixed signs. The cell is 0.024 eV lower with moments, so it was relaxed again with them, and the other methods start from those. Each method's final run also started from larger moments, whose state is taken, with no further relaxation, if it's over 3 meV lower. Another magnetic order may be lower still.", "tests": "Our sums gave free electrons' exact conductance within 1% in one, two and three dimensions, but they can miscount at a node or a small gap, usually upwards, unless the mesh there is very fine. Several metals' bulk conductances are within about 1% of those that a second code, our DFT code, gave by another method, and CoSi's and CuAl2's within 3%. A finer mesh moved most tested bulks' by at most about 1%. In seven films, of Cu, Ru, Mo, NiAl, MoP, CoSi and NbAs, a cutoff of 600 eV, 5 Å more vacuum, denser k-points or a finer mesh for the bands moved r²SCAN's conductance by at most 1.1%, its excess energy by 0.4% and its work function by 0.03 eV (0.7%). ", "lab_check": "The conductance hasn't been checked against measurements. The work functions missed our check, on 24 clean faces of ten elements, in films of 1.5 nm or more, against Derry, Kern and Worth's recommended values (as arXiv:1902.07811 quotes them). On average r²SCAN's were 0.28 eV (5.9%) off, PBEsol's 0.20 eV (4.2%) and RPBE's 0.41 eV (8.7%), mostly too low, where our mark was 5%. Their changes between faces were 38 to 43% off, against a mark of 35%, though about 89% had the right sign.", "doubts": ["Some of these results are doubtful; see the notes after them."], "results": {"r²SCAN": {"ballistic_conductance_along": {"[1-10]": {"in_quanta_of_2e2_over_h_per_nm_of_width": 52.1, "per_area_of_the_cross_section_per_fOhm_m2": 1.76, "the_bulk's_per_fOhm_m2": 2.31, "over_the_bulk's": 0.762, "quanta_with_the_chemical_potential_shifted_by_eV": {"-0.2": 50.5, "-0.1": 50.9, "+0.1": 52.4, "+0.2": 51.7}, "percent_in_the_up_spin": 57, "conductivity_over_the_bulk's_if_all_states_had_one_lifetime": 0.631}, "[001]": {"in_quanta_of_2e2_over_h_per_nm_of_width": 46.6, "per_area_of_the_cross_section_per_fOhm_m2": 1.58, "the_bulk's_per_fOhm_m2": 2.38, "over_the_bulk's": 0.665, "quanta_with_the_chemical_potential_shifted_by_eV": {"-0.2": 43.1, "-0.1": 44.1, "+0.1": 47.7, "+0.2": 46.9}, "percent_in_the_up_spin": 60, "conductivity_over_the_bulk's_if_all_states_had_one_lifetime": 0.468}}, "density_of_states_at_the_chemical_potential_per_eV_and_atom_of_the_conductor": 1.29, "the_bulk's_density_of_states": 1.23, "work_function_eV": 4.51, "excess_energy_eV_per_atom": 0.194, "excess_energy_per_nominal_surface_J_m2": 2.58, "moments_in_the_atoms'_spheres_muB": {"least": -0.02, "most": 0.77, "sum": 2.56}}, "PBEsol": {"lengths_scaled_by": 0.9935, "ballistic_conductance_along": {"[1-10]": {"in_quanta_of_2e2_over_h_per_nm_of_width": 52.6, "per_area_of_the_cross_section_per_fOhm_m2": 1.79, "the_bulk's_per_fOhm_m2": 2.33, "over_the_bulk's": 0.771, "quanta_with_the_chemical_potential_shifted_by_eV": {"-0.2": 48.3, "-0.1": 50.0, "+0.1": 53.5, "+0.2": 54.0}, "conductivity_over_the_bulk's_if_all_states_had_one_lifetime": 0.604}, "[001]": {"in_quanta_of_2e2_over_h_per_nm_of_width": 45.4, "per_area_of_the_cross_section_per_fOhm_m2": 1.55, "the_bulk's_per_fOhm_m2": 2.39, "over_the_bulk's": 0.648, "quanta_with_the_chemical_potential_shifted_by_eV": {"-0.2": 39.9, "-0.1": 42.1, "+0.1": 48.9, "+0.2": 51.4}, "conductivity_over_the_bulk's_if_all_states_had_one_lifetime": 0.406}}, "density_of_states_at_the_chemical_potential_per_eV_and_atom_of_the_conductor": 1.41, "the_bulk's_density_of_states": 1.24, "work_function_eV": 4.7, "excess_energy_eV_per_atom": 0.211, "excess_energy_per_nominal_surface_J_m2": 2.84, "moments_in_the_atoms'_spheres_muB": "none"}, "RPBE": {"lengths_scaled_by": 1.0128, "ballistic_conductance_along": {"[1-10]": {"in_quanta_of_2e2_over_h_per_nm_of_width": 51.5, "per_area_of_the_cross_section_per_fOhm_m2": 1.72, "the_bulk's_per_fOhm_m2": 2.26, "over_the_bulk's": 0.762, "quanta_with_the_chemical_potential_shifted_by_eV": {"-0.2": 47.2, "-0.1": 48.7, "+0.1": 52.8, "+0.2": 54.0}, "conductivity_over_the_bulk's_if_all_states_had_one_lifetime": 0.597}, "[001]": {"in_quanta_of_2e2_over_h_per_nm_of_width": 44.9, "per_area_of_the_cross_section_per_fOhm_m2": 1.5, "the_bulk's_per_fOhm_m2": 2.33, "over_the_bulk's": 0.645, "quanta_with_the_chemical_potential_shifted_by_eV": {"-0.2": 38.5, "-0.1": 41.3, "+0.1": 48.9, "+0.2": 52.1}, "conductivity_over_the_bulk's_if_all_states_had_one_lifetime": 0.402}}, "density_of_states_at_the_chemical_potential_per_eV_and_atom_of_the_conductor": 1.58, "the_bulk's_density_of_states": 1.38, "work_function_eV": 4.43, "excess_energy_eV_per_atom": 0.163, "excess_energy_per_nominal_surface_J_m2": 2.12, "moments_in_the_atoms'_spheres_muB": "none"}, "PBEsol+SOC": {"lengths_scaled_by": 0.9935, "ballistic_conductance_along": {"[1-10]": {"in_quanta_of_2e2_over_h_per_nm_of_width": 48.2, "per_area_of_the_cross_section_per_fOhm_m2": 1.64, "the_bulk's_per_fOhm_m2": 2.28, "over_the_bulk's": 0.72, "quanta_with_the_chemical_potential_shifted_by_eV": {"-0.2": 45.9, "-0.1": 47.6, "+0.1": 48.7, "+0.2": 49.2}, "conductivity_over_the_bulk's_if_all_states_had_one_lifetime": 0.547}, "[001]": {"in_quanta_of_2e2_over_h_per_nm_of_width": 39.5, "per_area_of_the_cross_section_per_fOhm_m2": 1.35, "the_bulk's_per_fOhm_m2": 2.35, "over_the_bulk's": 0.574, "quanta_with_the_chemical_potential_shifted_by_eV": {"-0.2": 35.9, "-0.1": 37.7, "+0.1": 41.4, "+0.2": 43.5}, "conductivity_over_the_bulk's_if_all_states_had_one_lifetime": 0.326}}, "density_of_states_at_the_chemical_potential_per_eV_and_atom_of_the_conductor": 1.43, "the_bulk's_density_of_states": 1.24}}, "agreement_on_the_conductance_per_area": {"[1-10]": {"range_across_methods_as_percent_of_their_mean": 9, "it_is": "below the bulk's in every method"}, "[001]": {"range_across_methods_as_percent_of_their_mean": 16, "it_is": "below the bulk's in every method"}}, "inside_the_film": {"about": "In r²SCAN. The shares of the conductance along [1-10] weigh each state by its projections on the atoms' spheres, which favour d orbitals.", "layers": 17, "spacings_of_the_top_layers_in_the_bulk_and_here_A": [[1.345, 1.197], [1.345, 1.394], [1.345, 1.351]], "percent_of_the_conductance_by_layer_from_the_top": [["Rh", 6.2], ["Rh", 6.0], ["Rh", 5.5], ["Rh", 6.1], ["Rh", 5.8], ["Rh", 5.7], ["Rh", 6.1], ["Rh", 5.8], ["Rh", 5.6], ["Rh", 5.8], ["Rh", 6.1], ["Rh", 5.7], ["Rh", 5.8], ["Rh", 6.1], ["Rh", 5.5], ["Rh", 6.0], ["Rh", 6.2]]}, "structure_in_r²SCAN": {"repeat_A": [[2.6902, 0.0, 0.0], [0.0, 3.8045, 0.0]], "currents'_directions": {"[1-10]": [1.0, 0.0, 0.0], "[001]": [0.0, 1.0, 0.0]}, "atoms_A": [["Rh", 0.0, 0.0, 7.599], ["Rh", 1.345, 1.902, 8.796], ["Rh", 0.0, 0.0, 10.191], ["Rh", 1.345, 1.902, 11.542], ["Rh", 0.0, 0.0, 12.853], ["Rh", 1.345, 1.902, 14.208], ["Rh", 0.0, 0.0, 15.566], ["Rh", 1.345, 1.902, 16.894], ["Rh", 0.0, 0.0, 18.25], ["Rh", 1.345, 1.902, 19.606], ["Rh", 0.0, 0.0, 20.934], ["Rh", 1.345, 1.902, 22.292], ["Rh", 0.0, 0.0, 23.647], ["Rh", 1.345, 1.902, 24.958], ["Rh", 0.0, 0.0, 26.309], ["Rh", 1.345, 1.902, 27.704], ["Rh", 0.0, 0.0, 28.901]], "their_moments_muB": [0.75, 0.44, 0.02, 0.01, 0.0, -0.02, 0.0, 0.0, 0.0, 0.0, 0.0, -0.02, 0.0, 0.01, 0.02, 0.44, 0.75]}, "notes_on_the_results": {"doubts": ["It has moments in r²SCAN, unlike the bulk in these runs. r²SCAN tends to overestimate a metal's moments, so they may be too large or spurious.", "The methods differ by over half on the largest moment, which is part of their spread."]}, "run_times": ["r²SCAN relaxation of a bulk crystal, in VASP, 2 runs (1 atoms): 15 to 30 s each on 16 vCPUs (AMD EPYC).", "r²SCAN bands of a bulk crystal, in VASP (1 atoms): 231 s on 16 vCPUs (Intel Xeon).", "PBEsol relaxation of a bulk crystal, in VASP, 2 runs (1 atoms): 5 to 12 s each on 16 vCPUs (AMD EPYC).", "PBEsol bands of a bulk crystal, in VASP (1 atoms): 99 s on 16 vCPUs (AMD EPYC).", "RPBE relaxation of a bulk crystal, in VASP, 2 runs (1 atoms): 14 to 16 s each on 16 vCPUs (AMD EPYC).", "RPBE bands of a bulk crystal, in VASP (1 atoms): 103 s on 16 vCPUs (AMD EPYC).", "PBEsol bands with spin–orbit coupling of a bulk crystal, in VASP (1 atoms): 323 s on 16 vCPUs (AMD EPYC).", "PBEsol relaxation of a film, in VASP, 2 runs (17 atoms): 1,584 to 2,611 s each on 16 vCPUs (AMD EPYC, Intel Xeon).", "r²SCAN relaxation of a film, in VASP, 2 runs (17 atoms): 3,157 to 8,342 s each on 16 vCPUs (Intel Xeon).", "r²SCAN single point of a film, in VASP, 3 runs (17 atoms): 3,661 to 8,292 s each on 16 vCPUs (AMD EPYC, Intel Xeon).", "r²SCAN bands of a film, in VASP (17 atoms): 14,717 s on 16 vCPUs (Intel Xeon).", "r²SCAN single point of a bulk crystal, in VASP (1 atoms): 80 s on 16 vCPUs (AMD EPYC).", "PBEsol bands of a film, in VASP (17 atoms): 5,026 s on 16 vCPUs (Intel Xeon).", "PBEsol single point of a film, in VASP (17 atoms): 2,529 s on 16 vCPUs (AMD EPYC).", "PBEsol single point of a bulk crystal, in VASP (1 atoms): 42 s on 16 vCPUs (Intel Xeon).", "RPBE bands of a film, in VASP (17 atoms): 7,172 s on 16 vCPUs (AMD EPYC).", "RPBE single point of a film, in VASP (17 atoms): 3,327 s on 16 vCPUs (AMD EPYC).", "RPBE single point of a bulk crystal, in VASP (1 atoms): 30 s on 16 vCPUs (AMD EPYC).", "PBEsol bands with spin–orbit coupling of a film, in VASP (17 atoms): 7,755 s on 16 vCPUs (AMD EPYC)."]}